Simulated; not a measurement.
{"material": "amorphous Mg₀.₈Si₀.₂O₀.₈₇N₀.₂₂ on 4H-SiC", "family": "amorphous insulators on GaN and silicon carbide", "design": {"channel": "4H-SiC", "host": "Mg", "guest": "Si", "share": 0.2, "nitrogen": 0.2}, "what": "one periodic stack of amorphous Mg₀.₈Si₀.₂O₀.₈₇N₀.₂₂ and 4H-SiC(0001), with two interfaces", "formula": "Mg48C120H24N16O60Si132", "method": "Quenched from the melt with the learned potential PET-MAD, and partly relaxed in r²SCAN with the channel's inner planes held. The barriers use this stack's line-up, HSE06 edges for the channel, and dielectric-dependent PBE0 edges for the vibrating glass. The channel is two mirrored halves, whose backs are capped with hydrogen and face each other across a gap.", "check_against_measurements": {"summary": "Barriers for holes were compared with 18 photoemission values from three groups, mostly of simple oxides on GaN. A change of insulator within one group's values was 0.63 eV off, against 1.03 eV for predicting no change, but among the metal oxides alone it was hardly better than predicting no change. Barriers for electrons failed the same check (1.6 eV off, no better than no change), and oxynitrides, the interface's own dipole and the other properties are unchecked.", "properties": {"barrier for holes": {"bar": "missed, with an error in a change of 0.63 eV, where 0.5 was allowed and predicting no change gives 1.03", "least_change_taken_as_resolved": "0.65 eV"}}, "failed": {"barrier for electrons": "an error in a change of 1.63 eV, against a bar of 0.50 and 1.60 for predicting no change"}}, "known_limit": "Against 12 measured cases on GaN and SiC, ten of this method's conduction edges were within about 0.8 eV, as often high as low. MgO's was about 3 eV too low, and that of an oxide of Al and Ti 1.5 eV too high. So a change in the barrier for electrons between insulators was no better than predicting none.", "caveats": ["By our own rule, a cell is partly crystallised if its cations' strongest Bragg peak is over half a perfect crystal's. Glassy ones have 0.15 to 0.4 of it, and some lie between.", "The hybrid's gaps of these glasses can miss those of real films by about 2 eV either way. Silica's is 9.9 eV against a measured 8.9 (Afanas'ev and Stesmans, 2000), and MgO's barriers on GaN are 2.3 eV for holes and 0.1 for electrons, against a measured 1.2 and 2.8 (Supardan and colleagues, 2019)."], "why_null": "On GaN, this method put the conduction edge about 3 eV too low for MgO, and 1.5 eV too high for an oxide of Al and Ti, so it gives no barrier for electrons for insulators like those.", "quench_ps": 13.8, "partly_crystallised": false, "strongest_bragg_peak_of_the_cations": 0.239, "barriers_ev": {"electrons": null, "holes": 2.056}, "r2scan_gap_at_one_k_point_ev": 2.253, "largest_force_left_ev_angstrom": 0.077, "structure_from_learned_potential": {"lattice_angstrom": [[9.228, 5.328, 0.0], [-9.228, 5.328, 0.0], [0.0, 0.0, 46.057]], "sites_fractional": [["Si", 0.0015, 0.5069, 0.5966], ["Si", 0.1664, 0.8406, 0.5959], ["Si", 0.0006, 0.0061, 0.5945], ["Si", 0.169, 0.3408, 0.5947], ["Si", 0.3352, 0.6752, 0.5942], ["Si", 0.3355, 0.1718, 0.5954], ["Si", 0.5029, 0.5044, 0.5934], ["Si", 0.669, 0.8427, 0.595], ["Si", 0.5, 0.0055, 0.5959], ["Si", 0.6693, 0.3391, 0.5964], ["Si", 0.8376, 0.6745, 0.5956], ["Si", 0.8368, 0.1755, 0.595], ["C", 0.1664, 0.671, 0.5817], ["C", 0.336, 0.0061, 0.5815], ["C", 0.1691, 0.1728, 0.5816], ["C", 0.3355, 0.5063, 0.5812], ["C", 0.5022, 0.8407, 0.5814], ["C", 0.503, 0.3367, 0.5814], ["C", 0.6697, 0.6743, 0.5817], ["C", 0.8346, 0.0075, 0.5814], ["C", 0.668, 0.1718, 0.5824], ["C", 0.8348, 0.505, 0.5824], ["C", 0.9999, 0.8394, 0.5809], ["C", 0.0021, 0.3404, 0.5817], ["Si", 0.1661, 0.6671, 0.5407], ["Si", 0.3339, 0.001, 0.5406], ["Si", 0.1671, 0.1674, 0.5404], ["Si", 0.3333, 0.5009, 0.5401], ["Si", 0.5002, 0.8347, 0.5403], ["Si", 0.5006, 0.3333, 0.5403], ["Si", 0.6676, 0.6683, 0.5404], ["Si", 0.8334, 0.001, 0.5403], ["Si", 0.6665, 0.1675, 0.5407], ["Si", 0.8337, 0.5009, 0.5408], ["Si", 0.9999, 0.8341, 0.5404], ["Si", 0.0003, 0.3347, 0.5405], ["C", 0.1667, 0.5, 0.5268], ["C", 0.3333, 0.8333, 0.5268], ["C", 0.1667, 1.0, 0.5268], ["C", 0.3333, 0.3333, 0.5268], ["C", 0.5, 0.6667, 0.5268], ["C", 0.5, 0.1667, 0.5268], ["C", 0.6667, 0.5, 0.5268], ["C", 0.8333, 0.8333, 0.5268], ["C", 0.6667, 1.0, 0.5268], ["C", 0.8333, 0.3333, 0.5268], ["C", 0.0, 0.6667, 0.5268], ["C", 0.0, 0.1667, 0.5268], ["Si", 0.1667, 0.5, 0.4857], ["Si", 0.3333, 0.8333, 0.4857], ["Si", 0.1667, 1.0, 0.4857], ["Si", 0.3333, 0.3333, 0.4857], ["Si", 0.5, 0.6667, 0.4857], ["Si", 0.5, 0.1667, 0.4857], ["Si", 0.6667, 0.5, 0.4857], ["Si", 0.8333, 0.8333, 0.4857], ["Si", 0.6667, 1.0, 0.4857], ["Si", 0.8333, 0.3333, 0.4857], ["Si", 0.0, 0.6667, 0.4857], ["Si", 0.0, 0.1667, 0.4857], ["C", 0.1667, 0.6667, 0.472], ["C", 0.3333, 0.0, 0.472], ["C", 0.1667, 0.1667, 0.472], ["C", 0.3333, 0.5, 0.472], ["C", 0.5, 0.8333, 0.472], ["C", 0.5, 0.3333, 0.472], ["C", 0.6667, 0.6667, 0.472], ["C", 0.8333, 0.0, 0.472], ["C", 0.6667, 0.1667, 0.472], ["C", 0.8333, 0.5, 0.472], ["C", 0.0, 0.8333, 0.472], ["C", 0.0, 0.3333, 0.472], ["Si", 0.1667, 0.6667, 0.431], ["Si", 0.3333, 0.0, 0.431], ["Si", 0.1667, 0.1667, 0.431], ["Si", 0.3333, 0.5, 0.431], ["Si", 0.5, 0.8333, 0.431], ["Si", 0.5, 0.3333, 0.431], ["Si", 0.6667, 0.6667, 0.431], ["Si", 0.8333, 0.0, 0.431], ["Si", 0.6667, 0.1667, 0.431], ["Si", 0.8333, 0.5, 0.431], ["Si", 0.0, 0.8333, 0.431], ["Si", 0.0, 0.3333, 0.431], ["C", 1.0, 0.5, 0.4175], ["C", 0.1667, 0.8333, 0.4175], ["C", 0.0, 0.0, 0.4175], ["C", 0.1667, 0.3333, 0.4175], ["C", 0.3333, 0.6667, 0.4175], ["C", 0.3333, 0.1667, 0.4175], ["C", 0.5, 0.5, 0.4175], ["C", 0.6667, 0.8333, 0.4175], ["C", 0.5, 1.0, 0.4175], ["C", 0.6667, 0.3333, 0.4175], ["C", 0.8333, 0.6667, 0.4175], ["C", 0.8333, 0.1667, 0.4175], ["Si", 1.0, 0.5, 0.3763], ["Si", 0.1667, 0.8333, 0.3763], ["Si", 0.0, 0.0, 0.3763], ["Si", 0.1667, 0.3333, 0.3763], ["Si", 0.3333, 0.6667, 0.3763], ["Si", 0.3333, 0.1667, 0.3763], ["Si", 0.5, 0.5, 0.3763], ["Si", 0.6667, 0.8333, 0.3763], ["Si", 0.5, 1.0, 0.3763], ["Si", 0.6667, 0.3333, 0.3763], ["Si", 0.8333, 0.6667, 0.3763], ["Si", 0.8333, 0.1667, 0.3763], ["C", 0.1667, 0.6667, 0.3626], ["C", 0.3333, 0.0, 0.3626], ["C", 0.1667, 0.1667, 0.3626], ["C", 0.3333, 0.5, 0.3626], ["C", 0.5, 0.8333, 0.3626], ["C", 0.5, 0.3333, 0.3626], ["C", 0.6667, 0.6667, 0.3626], ["C", 0.8333, 0.0, 0.3626], ["C", 0.6667, 0.1667, 0.3626], ["C", 0.8333, 0.5, 0.3626], ["C", 0.0, 0.8333, 0.3626], ["C", 0.0, 0.3333, 0.3626], ["H", 0.1667, 0.6667, 0.3394], ["H", 0.3333, 0.0, 0.3394], ["H", 0.1667, 0.1667, 0.3394], ["H", 0.3333, 0.5, 0.3394], ["H", 0.5, 0.8333, 0.3394], ["H", 0.5, 0.3333, 0.3394], ["H", 0.6667, 0.6667, 0.3394], ["H", 0.8333, 0.0, 0.3394], ["H", 0.6667, 0.1667, 0.3394], ["H", 0.8333, 0.5, 0.3394], ["H", 0.0, 0.8333, 0.3394], ["H", 0.0, 0.3333, 0.3394], ["Si", 0.9965, 0.4943, 0.0005], ["Si", 0.1681, 0.8306, 0.9997], ["Si", 0.9979, 0.0074, 0.0022], ["Si", 0.1628, 0.3311, 0.0009], ["Si", 0.331, 0.6639, 0.9985], ["Si", 0.3294, 0.1663, 0.9991], ["Si", 0.5034, 0.5027, 0.9989], ["Si", 0.6672, 0.8315, 0.999], ["Si", 0.4984, 0.0016, 0.9999], ["Si", 0.6667, 0.3344, 0.0014], ["Si", 0.8367, 0.6721, 0.9981], ["Si", 0.8311, 0.1668, 0.0009], ["C", 0.1656, 0.6633, 0.013], ["C", 0.332, 0.9995, 0.0133], ["C", 0.1675, 0.169, 0.0148], ["C", 0.3338, 0.5, 0.0127], ["C", 0.4985, 0.8325, 0.0122], ["C", 0.4993, 0.3339, 0.0128], ["C", 0.6683, 0.6676, 0.0133], ["C", 0.8275, 0.9997, 0.0141], ["C", 0.6652, 0.1666, 0.014], ["C", 0.8326, 0.5021, 0.0137], ["C", 0.0033, 0.8379, 0.0132], ["C", 0.997, 0.3299, 0.0149], ["Si", 0.1667, 0.6661, 0.0544], ["Si", 0.3327, 0.9998, 0.0544], ["Si", 0.1673, 0.1671, 0.0551], ["Si", 0.3337, 0.5004, 0.0542], ["Si", 0.4996, 0.8329, 0.054], ["Si", 0.5, 0.3338, 0.0544], ["Si", 0.6671, 0.6667, 0.0542], ["Si", 0.8318, 0.9998, 0.055], ["Si", 0.6665, 0.1666, 0.055], ["Si", 0.8331, 0.5008, 0.0545], ["Si", 0.0008, 0.8338, 0.0543], ["Si", 0.9993, 0.3325, 0.0552], ["C", 0.1667, 0.5, 0.0682], ["C", 0.3333, 0.8333, 0.0682], ["C", 0.1667, 1.0, 0.0682], ["C", 0.3333, 0.3333, 0.0682], ["C", 0.5, 0.6667, 0.0682], ["C", 0.5, 0.1667, 0.0682], ["C", 0.6667, 0.5, 0.0682], ["C", 0.8333, 0.8333, 0.0682], ["C", 0.6667, 1.0, 0.0682], ["C", 0.8333, 0.3333, 0.0682], ["C", 0.0, 0.6667, 0.0682], ["C", 0.0, 0.1667, 0.0682], ["Si", 0.1667, 0.5, 0.1093], ["Si", 0.3333, 0.8333, 0.1093], ["Si", 0.1667, 1.0, 0.1093], ["Si", 0.3333, 0.3333, 0.1093], ["Si", 0.5, 0.6667, 0.1093], ["Si", 0.5, 0.1667, 0.1093], ["Si", 0.6667, 0.5, 0.1093], ["Si", 0.8333, 0.8333, 0.1093], ["Si", 0.6667, 1.0, 0.1093], ["Si", 0.8333, 0.3333, 0.1093], ["Si", 0.0, 0.6667, 0.1093], ["Si", 0.0, 0.1667, 0.1093], ["C", 0.1667, 0.6667, 0.123], ["C", 0.3333, 0.0, 0.123], ["C", 0.1667, 0.1667, 0.123], ["C", 0.3333, 0.5, 0.123], ["C", 0.5, 0.8333, 0.123], ["C", 0.5, 0.3333, 0.123], ["C", 0.6667, 0.6667, 0.123], ["C", 0.8333, 0.0, 0.123], ["C", 0.6667, 0.1667, 0.123], ["C", 0.8333, 0.5, 0.123], ["C", 0.0, 0.8333, 0.123], ["C", 0.0, 0.3333, 0.123], ["Si", 0.1667, 0.6667, 0.164], ["Si", 0.3333, 0.0, 0.164], ["Si", 0.1667, 0.1667, 0.164], ["Si", 0.3333, 0.5, 0.164], ["Si", 0.5, 0.8333, 0.164], ["Si", 0.5, 0.3333, 0.164], ["Si", 0.6667, 0.6667, 0.164], ["Si", 0.8333, 0.0, 0.164], ["Si", 0.6667, 0.1667, 0.164], ["Si", 0.8333, 0.5, 0.164], ["Si", 0.0, 0.8333, 0.164], ["Si", 0.0, 0.3333, 0.164], ["C", 1.0, 0.5, 0.1776], ["C", 0.1667, 0.8333, 0.1776], ["C", 0.0, 0.0, 0.1776], ["C", 0.1667, 0.3333, 0.1776], ["C", 0.3333, 0.6667, 0.1776], ["C", 0.3333, 0.1667, 0.1776], ["C", 0.5, 0.5, 0.1776], ["C", 0.6667, 0.8333, 0.1776], ["C", 0.5, 1.0, 0.1776], ["C", 0.6667, 0.3333, 0.1776], ["C", 0.8333, 0.6667, 0.1776], ["C", 0.8333, 0.1667, 0.1776], ["Si", 1.0, 0.5, 0.2187], ["Si", 0.1667, 0.8333, 0.2187], ["Si", 0.0, 0.0, 0.2187], ["Si", 0.1667, 0.3333, 0.2187], ["Si", 0.3333, 0.6667, 0.2187], ["Si", 0.3333, 0.1667, 0.2187], ["Si", 0.5, 0.5, 0.2187], ["Si", 0.6667, 0.8333, 0.2187], ["Si", 0.5, 1.0, 0.2187], ["Si", 0.6667, 0.3333, 0.2187], ["Si", 0.8333, 0.6667, 0.2187], ["Si", 0.8333, 0.1667, 0.2187], ["C", 0.1667, 0.6667, 0.2324], ["C", 0.3333, 0.0, 0.2324], ["C", 0.1667, 0.1667, 0.2324], ["C", 0.3333, 0.5, 0.2324], ["C", 0.5, 0.8333, 0.2324], ["C", 0.5, 0.3333, 0.2324], ["C", 0.6667, 0.6667, 0.2324], ["C", 0.8333, 0.0, 0.2324], ["C", 0.6667, 0.1667, 0.2324], ["C", 0.8333, 0.5, 0.2324], ["C", 0.0, 0.8333, 0.2324], ["C", 0.0, 0.3333, 0.2324], ["H", 0.1667, 0.6667, 0.2556], ["H", 0.3333, 0.0, 0.2556], ["H", 0.1667, 0.1667, 0.2556], ["H", 0.3333, 0.5, 0.2556], ["H", 0.5, 0.8333, 0.2556], ["H", 0.5, 0.3333, 0.2556], ["H", 0.6667, 0.6667, 0.2556], ["H", 0.8333, 0.0, 0.2556], ["H", 0.6667, 0.1667, 0.2556], ["H", 0.8333, 0.5, 0.2556], ["H", 0.0, 0.8333, 0.2556], ["H", 0.0, 0.3333, 0.2556], ["N", 0.0491, 0.6817, 0.9044], ["O", 0.3684, 0.0399, 0.6906], ["O", 0.8304, 0.1821, 0.9633], ["O", 0.6647, 0.8256, 0.9631], ["Mg", 0.0162, 0.5315, 0.7095], ["Mg", 0.9776, 0.6306, 0.945], ["Mg", 0.1859, 0.3258, 0.8761], ["Mg", 0.1845, 0.8698, 0.7048], ["O", 0.7505, 0.1406, 0.7465], ["O", 0.4466, 0.4231, 0.7894], ["N", 0.2839, 0.5675, 0.7398], ["Mg", 0.593, 0.3598, 0.7616], ["Mg", 0.5222, 0.5326, 0.6975], ["O", 0.9787, 0.7888, 0.7845], ["O", 0.6357, 0.0385, 0.7986], ["Si", 0.3214, 0.2786, 0.8084], ["Mg", 0.2367, 0.5316, 0.8313], ["Mg", 0.3678, 0.1178, 0.8616], ["O", 0.8095, 0.3448, 0.9166], ["N", 0.9793, 0.471, 0.9641], ["Si", 0.829, 0.3313, 0.951], ["O", 0.9066, 0.6927, 0.7343], ["O", 0.2818, 0.3272, 0.9138], ["N", 0.7535, 0.5976, 0.8409], ["O", 0.9799, 0.19, 0.8991], ["Mg", 0.5441, 0.0915, 0.7204], ["O", 0.6688, 0.853, 0.6313], ["O", 0.9881, 0.0252, 0.9676], ["N", 0.4308, 0.2304, 0.8253], ["Si", 0.7477, 0.7168, 0.8648], ["Mg", 0.6791, 0.6667, 0.9418], ["O", 0.4, 0.1521, 0.9048], ["N", 0.0079, 0.0591, 0.7349], ["O", 0.0067, 0.6073, 0.8307], ["O", 0.4796, 0.0063, 0.8499], ["O", 0.4935, 0.3463, 0.6796], ["Si", 0.7637, 0.5357, 0.7208], ["O", 0.9964, 0.015, 0.6302], ["O", 0.5049, 0.5011, 0.6287], ["Mg", 0.8356, 0.8396, 0.6572], ["O", 0.5032, 0.0069, 0.6327], ["Si", 0.1562, 0.5019, 0.7657], ["Mg", 0.8431, 0.1721, 0.7083], ["N", 0.7371, 0.3835, 0.802], ["N", 0.1793, 0.6956, 0.6848], ["O", 0.8725, 0.0365, 0.6824], ["Si", 0.0289, 0.7127, 0.7594], ["Mg", 0.0331, 0.8921, 0.9516], ["O", 0.9002, 0.1004, 0.8363], ["O", 0.3204, 0.7329, 0.8471], ["N", 0.0239, 0.8919, 0.6846], ["O", 0.8063, 0.3882, 0.8604], ["O", 0.8419, 0.1846, 0.6314], ["Mg", 0.5069, 0.6644, 0.6494], ["O", 0.7625, 0.3941, 0.7352], ["Si", 0.127, 0.2029, 0.7561], ["Si", 0.2541, 0.1648, 0.9076], ["Mg", 0.4271, 0.5047, 0.7535], ["O", 0.3371, 0.1791, 0.6315], ["N", 0.8511, 0.6921, 0.9616], ["O", 0.1534, 0.3273, 0.9657], ["O", 0.1898, 0.8467, 0.7484], ["Si", 0.8332, 0.4885, 0.8312], ["Mg", 0.8546, 0.3464, 0.7677], ["O", 0.3302, 0.1657, 0.9642], ["Mg", 0.5908, 0.1739, 0.8186], ["O", 0.6774, 0.1553, 0.6836], ["Mg", 0.9154, 0.3151, 0.8826], ["Mg", 0.8338, 0.344, 0.6588], ["Mg", 0.7311, 0.9434, 0.8194], ["O", 0.6532, 0.7969, 0.8551], ["Mg", 0.5048, 0.1805, 0.6591], ["O", 0.3443, 0.6862, 0.6301], ["N", 0.1633, 0.8484, 0.6316], ["O", 0.1954, 0.1412, 0.8729], ["Mg", 0.3671, 0.2132, 0.711], ["Mg", 0.1807, 0.5301, 0.655], ["N", 0.1823, 0.1496, 0.7871], ["Mg", 0.816, 0.5187, 0.8933], ["Mg", 0.3403, 0.3521, 0.6537], ["O", 0.1619, 0.8147, 0.9633], ["N", 0.6136, 0.5299, 0.7347], ["O", 0.4481, 0.1665, 0.7472], ["Mg", 0.5175, 0.8523, 0.9467], ["O", 0.8305, 0.5299, 0.6871], ["O", 0.9984, 0.5036, 0.633], ["N", 0.0314, 0.5563, 0.7587], ["Mg", 0.084, 0.8711, 0.8878], ["Mg", 0.3306, 0.7764, 0.7676], ["O", 0.2397, 0.3459, 0.8298], ["O", 0.6738, 0.3168, 0.9646], ["Mg", 0.3227, 0.4644, 0.9461], ["Mg", 0.005, 0.1731, 0.9411], ["Mg", 0.5878, 0.4452, 0.8185], ["O", 0.6661, 0.6788, 0.6742], ["O", 0.1566, 0.1856, 0.6824], ["Mg", 0.1184, 0.6352, 0.8678], ["O", 0.7384, 0.8999, 0.7757], ["Mg", 0.1955, 0.3835, 0.7058], ["Mg", 0.9677, 0.0524, 0.8706], ["O", 0.9213, 0.8529, 0.8635], ["O", 0.3221, 0.9015, 0.7999], ["Mg", 0.0087, 0.6962, 0.6577], ["O", 0.6723, 0.3402, 0.6328], ["Si", 0.6597, 0.9937, 0.766], ["N", 0.3487, 0.5274, 0.6788], ["N", 0.0584, 0.314, 0.7698], ["Mg", 0.244, 0.7418, 0.93], ["O", 0.5075, 0.5121, 0.963], ["O", 0.2532, 0.5978, 0.7935], ["O", 0.4276, 0.8135, 0.9098], ["Mg", 0.2871, 0.0333, 0.7736], ["Mg", 0.0083, 0.1869, 0.6521], ["Mg", 0.046, 0.2155, 0.8097], ["O", 0.8391, 0.6754, 0.6314], ["Mg", 0.1641, 0.0144, 0.6512], ["Mg", 0.3189, 0.8426, 0.6519], ["O", 0.1176, 0.4548, 0.8669], ["Mg", 0.4848, 0.1628, 0.9437], ["Si", 0.3288, 0.8809, 0.8341], ["O", 0.5, 0.0071, 0.964], ["Mg", 0.9963, 0.7868, 0.8267], ["Mg", 0.4991, 0.8375, 0.8719], ["Mg", 0.8758, 0.8583, 0.7555], ["O", 0.2724, 0.3026, 0.7356], ["Si", 0.0165, 0.0327, 0.6984], ["Mg", 0.6732, 0.5129, 0.6543], ["O", 0.9995, 0.354, 0.6894], ["O", 0.1147, 0.0142, 0.9188], ["O", 0.3345, 0.6632, 0.9618], ["O", 0.1971, 0.8935, 0.8504], ["O", 0.1695, 0.3474, 0.6307], ["O", 0.5108, 0.9066, 0.7465], ["Mg", 0.3383, 0.6776, 0.7042], ["O", 0.713, 0.6462, 0.8978], ["Mg", 0.6815, 0.0247, 0.6528]]}, "structure_after_r2scan": {"lattice_angstrom": [[9.228, 5.328, 0.0], [-9.228, 5.328, 0.0], [0.0, 0.0, 46.057]], "sites_fractional": [["Si", 0.0009, 0.5031, 0.5964], ["Si", 0.1661, 0.8365, 0.5959], ["Si", 0.9995, 0.002, 0.5944], ["Si", 0.1681, 0.3367, 0.5946], ["Si", 0.3346, 0.6711, 0.5943], ["Si", 0.3345, 0.1678, 0.5951], ["Si", 0.5019, 0.5003, 0.5933], ["Si", 0.6679, 0.838, 0.5948], ["Si", 0.4991, 0.0016, 0.5956], ["Si", 0.6683, 0.335, 0.596], ["Si", 0.8365, 0.6703, 0.5953], ["Si", 0.8361, 0.1717, 0.5948], ["C", 0.1663, 0.6677, 0.5817], ["C", 0.3352, 0.0027, 0.5814], ["C", 0.168, 0.1692, 0.5816], ["C", 0.3347, 0.5027, 0.5813], ["C", 0.5014, 0.837, 0.5814], ["C", 0.502, 0.3334, 0.5813], ["C", 0.6687, 0.6704, 0.5817], ["C", 0.8337, 0.0038, 0.5814], ["C", 0.6675, 0.1684, 0.5823], ["C", 0.8341, 0.5016, 0.5823], ["C", 0.9994, 0.8359, 0.581], ["C", 0.0015, 0.337, 0.5817], ["Si", 0.1661, 0.6665, 0.5407], ["Si", 0.3337, 0.0004, 0.5406], ["Si", 0.167, 0.1668, 0.5404], ["Si", 0.3331, 0.5003, 0.5402], ["Si", 0.5001, 0.8341, 0.5403], ["Si", 0.5005, 0.3327, 0.5403], ["Si", 0.6674, 0.6677, 0.5404], ["Si", 0.8332, 0.0004, 0.5403], ["Si", 0.6664, 0.1668, 0.5407], ["Si", 0.8336, 0.5002, 0.5408], ["Si", 0.9998, 0.8336, 0.5404], ["Si", 0.0003, 0.3342, 0.5405], ["C", 0.1667, 0.5, 0.5268], ["C", 0.3333, 0.8333, 0.5268], ["C", 0.1667, 1.0, 0.5268], ["C", 0.3333, 0.3333, 0.5268], ["C", 0.5, 0.6667, 0.5268], ["C", 0.5, 0.1667, 0.5268], ["C", 0.6667, 0.5, 0.5268], ["C", 0.8333, 0.8333, 0.5268], ["C", 0.6667, 1.0, 0.5268], ["C", 0.8333, 0.3333, 0.5268], ["C", 0.0, 0.6667, 0.5268], ["C", 0.0, 0.1667, 0.5268], ["Si", 0.1667, 0.5, 0.4857], ["Si", 0.3333, 0.8333, 0.4857], ["Si", 0.1667, 1.0, 0.4857], ["Si", 0.3333, 0.3333, 0.4857], ["Si", 0.5, 0.6667, 0.4857], ["Si", 0.5, 0.1667, 0.4857], ["Si", 0.6667, 0.5, 0.4857], ["Si", 0.8333, 0.8333, 0.4857], ["Si", 0.6667, 1.0, 0.4857], ["Si", 0.8333, 0.3333, 0.4857], ["Si", 0.0, 0.6667, 0.4857], ["Si", 0.0, 0.1667, 0.4857], ["C", 0.1667, 0.6667, 0.472], ["C", 0.3333, 0.0, 0.472], ["C", 0.1667, 0.1667, 0.472], ["C", 0.3333, 0.5, 0.472], ["C", 0.5, 0.8333, 0.472], ["C", 0.5, 0.3333, 0.472], ["C", 0.6667, 0.6667, 0.472], ["C", 0.8333, 0.0, 0.472], ["C", 0.6667, 0.1667, 0.472], ["C", 0.8333, 0.5, 0.472], ["C", 0.0, 0.8333, 0.472], ["C", 0.0, 0.3333, 0.472], ["Si", 0.1667, 0.6667, 0.431], ["Si", 0.3333, 0.0, 0.431], ["Si", 0.1667, 0.1667, 0.431], ["Si", 0.3333, 0.5, 0.431], ["Si", 0.5, 0.8333, 0.431], ["Si", 0.5, 0.3333, 0.431], ["Si", 0.6667, 0.6667, 0.431], ["Si", 0.8333, 0.0, 0.431], ["Si", 0.6667, 0.1667, 0.431], ["Si", 0.8333, 0.5, 0.431], ["Si", 0.0, 0.8333, 0.431], ["Si", 0.0, 0.3333, 0.431], ["C", 1.0, 0.5, 0.4175], ["C", 0.1667, 0.8333, 0.4175], ["C", 0.0, 0.0, 0.4175], ["C", 0.1667, 0.3333, 0.4175], ["C", 0.3333, 0.6667, 0.4175], ["C", 0.3333, 0.1667, 0.4175], ["C", 0.5, 0.5, 0.4175], ["C", 0.6667, 0.8333, 0.4175], ["C", 0.5, 1.0, 0.4175], ["C", 0.6667, 0.3333, 0.4175], ["C", 0.8333, 0.6667, 0.4175], ["C", 0.8333, 0.1667, 0.4175], ["Si", 1.0, 0.5, 0.3763], ["Si", 0.1667, 0.8333, 0.3763], ["Si", 0.0, 0.0, 0.3763], ["Si", 0.1667, 0.3333, 0.3763], ["Si", 0.3333, 0.6667, 0.3763], ["Si", 0.3333, 0.1667, 0.3763], ["Si", 0.5, 0.5, 0.3763], ["Si", 0.6667, 0.8333, 0.3763], ["Si", 0.5, 1.0, 0.3763], ["Si", 0.6667, 0.3333, 0.3763], ["Si", 0.8333, 0.6667, 0.3763], ["Si", 0.8333, 0.1667, 0.3763], ["C", 0.1667, 0.6667, 0.3626], ["C", 0.3333, 0.0, 0.3626], ["C", 0.1667, 0.1667, 0.3626], ["C", 0.3333, 0.5, 0.3626], ["C", 0.5, 0.8333, 0.3626], ["C", 0.5, 0.3333, 0.3626], ["C", 0.6667, 0.6667, 0.3626], ["C", 0.8333, 0.0, 0.3626], ["C", 0.6667, 0.1667, 0.3626], ["C", 0.8333, 0.5, 0.3626], ["C", 0.0, 0.8333, 0.3626], ["C", 0.0, 0.3333, 0.3626], ["H", 0.1667, 0.6667, 0.3394], ["H", 0.3333, 0.0, 0.3394], ["H", 0.1667, 0.1667, 0.3394], ["H", 0.3333, 0.5, 0.3394], ["H", 0.5, 0.8333, 0.3394], ["H", 0.5, 0.3333, 0.3394], ["H", 0.6667, 0.6667, 0.3394], ["H", 0.8333, 0.0, 0.3394], ["H", 0.6667, 0.1667, 0.3394], ["H", 0.8333, 0.5, 0.3394], ["H", 0.0, 0.8333, 0.3394], ["H", 0.0, 0.3333, 0.3394], ["Si", 0.9952, 0.4907, 0.0004], ["Si", 0.1683, 0.8271, 0.9995], ["Si", 0.9974, 0.0053, 0.0019], ["Si", 0.1617, 0.3285, 0.0008], ["Si", 0.3299, 0.6601, 0.9987], ["Si", 0.3288, 0.1634, 0.999], ["Si", 0.5025, 0.4995, 0.999], ["Si", 0.6668, 0.8285, 0.9989], ["Si", 0.4979, 0.9983, 0.9998], ["Si", 0.6655, 0.3313, 0.0015], ["Si", 0.8355, 0.6687, 0.998], ["Si", 0.8302, 0.1638, 0.0013], ["C", 0.1646, 0.6602, 0.013], ["C", 0.3316, 0.9969, 0.0131], ["C", 0.1668, 0.1665, 0.0146], ["C", 0.333, 0.4969, 0.0127], ["C", 0.4981, 0.8298, 0.0121], ["C", 0.4984, 0.3311, 0.0128], ["C", 0.6674, 0.6649, 0.0132], ["C", 0.8272, 0.9971, 0.0141], ["C", 0.6644, 0.164, 0.0141], ["C", 0.8317, 0.4994, 0.0136], ["C", 0.0031, 0.8358, 0.0128], ["C", 0.9966, 0.3276, 0.0149], ["Si", 0.1664, 0.6655, 0.0544], ["Si", 0.3326, 0.9993, 0.0543], ["Si", 0.1672, 0.1667, 0.055], ["Si", 0.3335, 0.4997, 0.0542], ["Si", 0.4995, 0.8324, 0.054], ["Si", 0.4998, 0.3333, 0.0543], ["Si", 0.6669, 0.6662, 0.0542], ["Si", 0.8317, 0.9994, 0.055], ["Si", 0.6663, 0.166, 0.055], ["Si", 0.8328, 0.5003, 0.0545], ["Si", 0.0009, 0.8338, 0.0542], ["Si", 0.9993, 0.3321, 0.0552], ["C", 0.1667, 0.5, 0.0682], ["C", 0.3333, 0.8333, 0.0682], ["C", 0.1667, 1.0, 0.0682], ["C", 0.3333, 0.3333, 0.0682], ["C", 0.5, 0.6667, 0.0682], ["C", 0.5, 0.1667, 0.0682], ["C", 0.6667, 0.5, 0.0682], ["C", 0.8333, 0.8333, 0.0682], ["C", 0.6667, 1.0, 0.0682], ["C", 0.8333, 0.3333, 0.0682], ["C", 0.0, 0.6667, 0.0682], ["C", 0.0, 0.1667, 0.0682], ["Si", 0.1667, 0.5, 0.1093], ["Si", 0.3333, 0.8333, 0.1093], ["Si", 0.1667, 1.0, 0.1093], ["Si", 0.3333, 0.3333, 0.1093], ["Si", 0.5, 0.6667, 0.1093], ["Si", 0.5, 0.1667, 0.1093], ["Si", 0.6667, 0.5, 0.1093], ["Si", 0.8333, 0.8333, 0.1093], ["Si", 0.6667, 1.0, 0.1093], ["Si", 0.8333, 0.3333, 0.1093], ["Si", 0.0, 0.6667, 0.1093], ["Si", 0.0, 0.1667, 0.1093], ["C", 0.1667, 0.6667, 0.123], ["C", 0.3333, 0.0, 0.123], ["C", 0.1667, 0.1667, 0.123], ["C", 0.3333, 0.5, 0.123], ["C", 0.5, 0.8333, 0.123], ["C", 0.5, 0.3333, 0.123], ["C", 0.6667, 0.6667, 0.123], ["C", 0.8333, 0.0, 0.123], ["C", 0.6667, 0.1667, 0.123], ["C", 0.8333, 0.5, 0.123], ["C", 0.0, 0.8333, 0.123], ["C", 0.0, 0.3333, 0.123], ["Si", 0.1667, 0.6667, 0.164], ["Si", 0.3333, 0.0, 0.164], ["Si", 0.1667, 0.1667, 0.164], ["Si", 0.3333, 0.5, 0.164], ["Si", 0.5, 0.8333, 0.164], ["Si", 0.5, 0.3333, 0.164], ["Si", 0.6667, 0.6667, 0.164], ["Si", 0.8333, 0.0, 0.164], ["Si", 0.6667, 0.1667, 0.164], ["Si", 0.8333, 0.5, 0.164], ["Si", 0.0, 0.8333, 0.164], ["Si", 0.0, 0.3333, 0.164], ["C", 1.0, 0.5, 0.1776], ["C", 0.1667, 0.8333, 0.1776], ["C", 0.0, 0.0, 0.1776], ["C", 0.1667, 0.3333, 0.1776], ["C", 0.3333, 0.6667, 0.1776], ["C", 0.3333, 0.1667, 0.1776], ["C", 0.5, 0.5, 0.1776], ["C", 0.6667, 0.8333, 0.1776], ["C", 0.5, 1.0, 0.1776], ["C", 0.6667, 0.3333, 0.1776], ["C", 0.8333, 0.6667, 0.1776], ["C", 0.8333, 0.1667, 0.1776], ["Si", 1.0, 0.5, 0.2187], ["Si", 0.1667, 0.8333, 0.2187], ["Si", 0.0, 0.0, 0.2187], ["Si", 0.1667, 0.3333, 0.2187], ["Si", 0.3333, 0.6667, 0.2187], ["Si", 0.3333, 0.1667, 0.2187], ["Si", 0.5, 0.5, 0.2187], ["Si", 0.6667, 0.8333, 0.2187], ["Si", 0.5, 1.0, 0.2187], ["Si", 0.6667, 0.3333, 0.2187], ["Si", 0.8333, 0.6667, 0.2187], ["Si", 0.8333, 0.1667, 0.2187], ["C", 0.1667, 0.6667, 0.2324], ["C", 0.3333, 0.0, 0.2324], ["C", 0.1667, 0.1667, 0.2324], ["C", 0.3333, 0.5, 0.2324], ["C", 0.5, 0.8333, 0.2324], ["C", 0.5, 0.3333, 0.2324], ["C", 0.6667, 0.6667, 0.2324], ["C", 0.8333, 0.0, 0.2324], ["C", 0.6667, 0.1667, 0.2324], ["C", 0.8333, 0.5, 0.2324], ["C", 0.0, 0.8333, 0.2324], ["C", 0.0, 0.3333, 0.2324], ["H", 0.1667, 0.6667, 0.2556], ["H", 0.3333, 0.0, 0.2556], ["H", 0.1667, 0.1667, 0.2556], ["H", 0.3333, 0.5, 0.2556], ["H", 0.5, 0.8333, 0.2556], ["H", 0.5, 0.3333, 0.2556], ["H", 0.6667, 0.6667, 0.2556], ["H", 0.8333, 0.0, 0.2556], ["H", 0.6667, 0.1667, 0.2556], ["H", 0.8333, 0.5, 0.2556], ["H", 0.0, 0.8333, 0.2556], ["H", 0.0, 0.3333, 0.2556], ["N", 0.0464, 0.6601, 0.9041], ["O", 0.3639, 0.0255, 0.6897], ["O", 0.8281, 0.1764, 0.9637], ["O", 0.6644, 0.8209, 0.963], ["Mg", 0.0141, 0.5175, 0.7093], ["Mg", 0.9767, 0.6255, 0.9451], ["Mg", 0.1793, 0.3034, 0.8758], ["Mg", 0.1783, 0.8553, 0.7046], ["O", 0.7459, 0.1189, 0.7456], ["O", 0.4447, 0.4007, 0.7891], ["N", 0.2809, 0.5476, 0.7394], ["Mg", 0.5894, 0.3388, 0.7614], ["Mg", 0.5205, 0.5212, 0.6975], ["O", 0.9758, 0.7686, 0.7842], ["O", 0.6299, 0.0136, 0.7974], ["Si", 0.3188, 0.2563, 0.8081], ["Mg", 0.2355, 0.5108, 0.8312], ["Mg", 0.3642, 0.097, 0.8615], ["O", 0.8043, 0.3278, 0.9169], ["N", 0.976, 0.465, 0.9639], ["Si", 0.8259, 0.3244, 0.9514], ["O", 0.9045, 0.6709, 0.7338], ["O", 0.2747, 0.3081, 0.9137], ["N", 0.7515, 0.5793, 0.8399], ["O", 0.9723, 0.1688, 0.8988], ["Mg", 0.5365, 0.0695, 0.7195], ["O", 0.6678, 0.8453, 0.6312], ["O", 0.9882, 0.0215, 0.9671], ["N", 0.4266, 0.2061, 0.8249], ["Si", 0.7446, 0.6957, 0.8643], ["Mg", 0.6776, 0.6593, 0.9418], ["O", 0.3993, 0.139, 0.9046], ["N", 0.0088, 0.0377, 0.7348], ["O", 0.0044, 0.5872, 0.8305], ["O", 0.4785, 0.9853, 0.8496], ["O", 0.4912, 0.335, 0.6793], ["Si", 0.7596, 0.5149, 0.7206], ["O", 0.9947, 0.0084, 0.6301], ["O", 0.5036, 0.495, 0.6286], ["Mg", 0.8324, 0.8297, 0.6566], ["O", 0.5021, 0.0017, 0.6323], ["Si", 0.1535, 0.4809, 0.7654], ["Mg", 0.8366, 0.1609, 0.7072], ["N", 0.735, 0.3606, 0.8022], ["N", 0.1759, 0.6827, 0.6846], ["O", 0.8693, 0.0249, 0.6825], ["Si", 0.026, 0.692, 0.7594], ["Mg", 0.0318, 0.8858, 0.9526], ["O", 0.8971, 0.0735, 0.835], ["O", 0.3183, 0.7116, 0.8469], ["N", 0.0189, 0.8772, 0.6838], ["O", 0.8047, 0.3721, 0.8609], ["O", 0.8409, 0.1785, 0.6313], ["Mg", 0.5051, 0.6568, 0.6496], ["O", 0.7605, 0.3742, 0.7349], ["Si", 0.1249, 0.1824, 0.7557], ["Si", 0.2504, 0.1465, 0.9074], ["Mg", 0.4236, 0.484, 0.7536], ["O", 0.335, 0.1718, 0.6312], ["N", 0.8506, 0.6874, 0.9614], ["O", 0.1512, 0.3239, 0.9656], ["O", 0.1866, 0.826, 0.748], ["Si", 0.8308, 0.4682, 0.8311], ["Mg", 0.8518, 0.3261, 0.7676], ["O", 0.3298, 0.1619, 0.964], ["Mg", 0.5867, 0.1497, 0.8179], ["O", 0.6717, 0.1419, 0.683], ["Mg", 0.9122, 0.2997, 0.8832], ["Mg", 0.8321, 0.3375, 0.6579], ["Mg", 0.7262, 0.9184, 0.8182], ["O", 0.6497, 0.7755, 0.8545], ["Mg", 0.5022, 0.1707, 0.658], ["O", 0.3433, 0.679, 0.6302], ["N", 0.1635, 0.8415, 0.6316], ["O", 0.1913, 0.1221, 0.8727], ["Mg", 0.3674, 0.1997, 0.7108], ["Mg", 0.1794, 0.5211, 0.6545], ["N", 0.1807, 0.1296, 0.7866], ["Mg", 0.8153, 0.5023, 0.8939], ["Mg", 0.3395, 0.3433, 0.6531], ["O", 0.1615, 0.8084, 0.9631], ["N", 0.6097, 0.509, 0.7344], ["O", 0.445, 0.146, 0.7469], ["Mg", 0.5139, 0.8434, 0.9471], ["O", 0.8249, 0.5114, 0.6867], ["O", 0.9976, 0.4983, 0.6328], ["N", 0.0289, 0.5361, 0.7586], ["Mg", 0.0814, 0.8493, 0.8878], ["Mg", 0.3275, 0.7549, 0.7673], ["O", 0.238, 0.3253, 0.8295], ["O", 0.6717, 0.3126, 0.9645], ["Mg", 0.3225, 0.4507, 0.9459], ["Mg", 0.0011, 0.1691, 0.9415], ["Mg", 0.5841, 0.421, 0.8188], ["O", 0.6637, 0.6693, 0.6744], ["O", 0.1522, 0.1719, 0.6823], ["Mg", 0.116, 0.6148, 0.8675], ["O", 0.7308, 0.874, 0.7738], ["Mg", 0.1935, 0.3684, 0.7056], ["Mg", 0.9611, 0.0301, 0.8704], ["O", 0.9185, 0.8315, 0.8637], ["O", 0.3197, 0.8792, 0.7997], ["Mg", 0.0072, 0.6876, 0.657], ["O", 0.6705, 0.3334, 0.6324], ["Si", 0.6547, 0.9706, 0.7646], ["N", 0.3462, 0.5155, 0.6788], ["N", 0.0555, 0.2931, 0.7692], ["Mg", 0.2405, 0.7251, 0.9303], ["O", 0.5069, 0.506, 0.963], ["O", 0.2519, 0.5754, 0.7933], ["O", 0.4249, 0.7935, 0.9098], ["Mg", 0.2841, 0.0118, 0.7734], ["Mg", 0.0066, 0.1789, 0.6522], ["Mg", 0.0438, 0.1945, 0.8092], ["O", 0.8368, 0.6684, 0.6312], ["Mg", 0.1619, 0.0062, 0.6509], ["Mg", 0.3184, 0.8355, 0.6522], ["O", 0.1127, 0.4331, 0.8663], ["Mg", 0.4837, 0.1559, 0.9439], ["Si", 0.3269, 0.8598, 0.834], ["O", 0.4991, 0.0011, 0.9639], ["Mg", 0.9922, 0.7656, 0.8264], ["Mg", 0.4977, 0.8184, 0.8718], ["Mg", 0.8734, 0.8369, 0.7545], ["O", 0.2696, 0.2842, 0.7353], ["Si", 0.0123, 0.0172, 0.6981], ["Mg", 0.6712, 0.5044, 0.6538], ["O", 0.9965, 0.3405, 0.6886], ["O", 0.1152, 0.9932, 0.9183], ["O", 0.3323, 0.6558, 0.9621], ["O", 0.1954, 0.8731, 0.8503], ["O", 0.168, 0.3402, 0.6307], ["O", 0.5056, 0.8844, 0.7449], ["Mg", 0.3336, 0.6633, 0.7045], ["O", 0.7094, 0.6269, 0.8974], ["Mg", 0.68, 0.0169, 0.6518]]}, "definitions": "The barrier for holes is the channel's valence edge less the insulator's, and that for electrons is the insulator's conduction edge less the channel's. By our own rule, the glass's valence edge passes over one filled level for every 20 anions, which in oxides usually puts it 0.2 to 0.7 eV under the highest, and with nitrogen can put it further. Its conduction edge passes over up to as many empty levels that are spread over fewer than ten atoms.", "run_times": ["r²SCAN and HSE06 on the channel's crystal (8 atoms): 8 s on 16 vCPUs (Intel Xeon).", "melt, quench and vibrations of the glass with PET-MAD, 6 runs (134 atoms): 1,095 to 1,670 s each on 4 vCPUs (Intel Xeon).", "r²SCAN relaxation of the glass in the DFT code, 6 runs (134 atoms): 159 to 777 s each on 16 vCPUs (AMD EPYC, Intel Xeon).", "levels of the glass in the DFT code, once with HSE06 and twice with dielectric-dependent PBE0, 6 runs (134 atoms): 255 to 763 s each on 16 vCPUs (AMD EPYC, Intel Xeon).", "melt and quench of the insulator on the channel with PET-MAD, 10 runs (304 atoms): 1,289 to 2,109 s each on 16 vCPUs (AMD EPYC).", "r²SCAN relaxation of the stack in the DFT code, 10 runs (400 atoms): 158 to 415 s each on 16 vCPUs (AMD EPYC, Intel Xeon)."]}